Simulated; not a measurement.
{"formula": "GaF3", "space_group": "R-3c", "property": "relaxed structure and formation energy", "method": {"name": "r²SCAN", "program": "dft", "known_error": "On oxides and halides in our tests, it missed measured formation enthalpies by 0.07 eV per atom and volumes by 1% on average. Its competing phases and elements may have used one too. Put on one zero, their energies agreed within 0.13 meV per atom in nine of ten, but about one magnetic run in fifty ended in another state."}, "notes": ["A learned potential took the relaxation's first steps, and DFT finished it. No distortion of lower symmetry was looked for, except any that an order of spins or orbitals brings, so the crystal may be unstable against one.", "The hull is built from a list of measured and predicted phases of these elements, in the same method. Most of those were relaxed by a learned potential and then loosely by DFT, which in a few left the potential's cell as it was.", "The formation energy is relative to α-Ga and F₂ molecules.", "The gap of a halide in r²SCAN is typically 25 to 35% too narrow, by our tests."], "values": {"formation_energy_eV_per_atom": -2.903, "energy_above_hull_meV_per_atom": 0, "cohesive_energy_eV_per_atom": 4.27, "band_gap_eV": 6.22, "gap_is_direct": false, "least_direct_gap_eV": 6.24, "density_g_per_cm3": 4.57, "volume_Å3_per_atom": 11.52, "magnetic_order": "none", "dimensions_of_bonding": 3, "is_polar": false, "nearest_neighbours_Å": {"Ga–F": 1.89}, "neighbours": {"Ga": "6 F at 1.89 Å [GaF₆ octahedron]", "F": "2 Ga at 1.89 Å (144° apart)"}, "shortest_distances_of_other_pairs_Å": {"Ga–Ga": 3.59}, "lowest_mixture_of_other_formulas": [{"formula": "GaF2", "space_group": "C2/c", "share_of_atoms": 0.75, "formation_energy_eV_per_atom": -2.484, "structure_is_from": "Alexandria"}, {"formula": "F2", "space_group": "C2/c", "share_of_atoms": 0.25, "formation_energy_eV_per_atom": -0.048, "structure_is_from": "the Materials Project"}], "energy_above_that_mixture_meV_per_atom": -1028}, "measured": ["Measured at an unlisted temperature: a = 5.012 Å and c = 12.990 Å (Zeitschrift für Kristallographie - New Crystal Structures 216, 18, 2001; COD 8100893). The relaxed volume is 2.2% smaller. In the measured cell, the relaxed fractional coordinates put every atom within 0.06 Å of its measured place.", "The measured enthalpy of formation is −3.01 eV per atom, at 298 K, taken here to be of the form with space group R-3c (quoted by Stevanović et al., Physical Review B, 2012).", "The measured bulk modulus is 28 GPa, by high-pressure x-ray diffraction (Jørgensen et al., 2017).", "A measured enthalpy of formation is usually for about 298 K, and from the elements in their standard states. It includes zero-point motion and the heat that the compound and its elements take up from 0 K, which a calculated formation energy leaves out.", "Measured: band gap 9.8 eV.", "Measured: band gap 9.6 eV (rhombohedral).", "Measured: cohesive energy 4.35 eV per atom (heats of formation).", "Measured: density 4.47 g/cm³ (298 K).", "Measured: density 4.47 g/cm³ (trigonal, heated in F2 at 630 C).", "Measured: formation enthalpy -1175 kJ/mol.", "Measured: formation enthalpy -1164 kJ/mol.", "Measured: formation enthalpy -1163 kJ/mol, or -3.0134 eV/atom (hexagonal).", "Measured: volume 11.77 Å³/atom (293 K, diffraction)."], "structure": {"cell": {"a": 4.936, "c": 13.1}, "sites": [["Ga", "6b", 0, 0, 0], ["F", "18e", 0.3805, 0, 0.25]], "relaxed_in": "r²SCAN", "before_relaxation": {"source": "a measured one from the Crystallography Open Database", "space_group": "R-3c", "cell": {"a": 5.012, "c": 12.99}, "sites": [["Ga", "6b", 0, 0, 0], ["F", "18e", 0.3924, 0, 0.25]]}}, "notes_on_the_results": {"notes": ["Through its 6 F, Ga shares corners with 6 Ga (Ga–F–Ga 144°).", "Another structure of this formula, one built by analogy with a form of AlF₃, in space group Cmcm, lies 10 meV per atom above the crystal.", "The relaxed crystal is itself among the listed phases, one from the Materials Project, and the Materials Project or the COD lists a sample in its space group.", "No moments survive from a start with parallel spins.", "The band gap is indirect, from a point near k = (0.11, 0.11, 0) to Γ. At their nearest, the two edges' k-points lie 0.28 Å⁻¹ apart. The least direct gap lies at Γ. Here k is in the reciprocal axes of the conventional cell."]}, "run_times": {"relaxation_and_ground_state": ["r²SCAN single point, 2 runs (8 atoms): 4 s (100 k-points, spin-polarised) and 4 s (432 k-points) on 4 vCPUs (AMD EPYC).", "r²SCAN relaxation (8 atoms, 100 k-points, 6 steps): 5 s on 4 vCPUs (AMD EPYC).", "r²SCAN single point with band energies, 2 runs (8 atoms, 100 k-points): 3 s (bands at 11 k-points) and 5 s (bands at 102 k-points) on 4 vCPUs (AMD EPYC).", "Together these used 84 vCPU-seconds."]}}